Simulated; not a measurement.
{"material": "amorphous Al₀.₉Si₀.₁N₁.₀₃ on InAlAs₂", "family": "amorphous insulators on silicon, germanium and other cubic channels", "design": {"channel": "InAlAs2", "host": "Al", "guest": "Si", "share": 0.1, "nitrogen": 1}, "what": "one periodic stack of amorphous Al₀.₉Si₀.₁N₁.₀₃ and InAlAs₂(001), with two interfaces", "formula": "Al110In24As40N106Si9", "method": "A stack is periodic, with two abrupt interfaces on InAlAs₂(001), and has no native oxide, interlayer, hydrogen or fixed charge. Both of the channel's faces end in Al and In. The insulator has just enough extra anions to take the electrons of the faces' cut bonds. The channel is an unstrained, ordered cell of eight atoms, and not a random alloy. The insulator was melted and quenched between the faces by the learned potential PET-MAD, with every mass set to 25 u, under restraints that keep the channel whole, its back bonds free of anions, the anions apart and the film unpolarised. Then r²SCAN relaxed it for up to about eight steps at one k-point, with the channel's inner planes held, and lined up the two sides by the potentials at their atoms. The insulator's edges are medians over 6 cells of the glass alone, which PET-MAD quenched and r²SCAN relaxed. They are from PBE0 with 1/ε∞ of exact exchange, in one snapshot of PET-MAD's zero-point and 300 K vibrations. The channel's edges are HSE06's at r²SCAN's lattice, with the valence edge raised as spin–orbit coupling raises r²SCAN's. The code is our DFT code, but for the channel's lattice and spin–orbit shift and the glass's ε∞, which are VASP's.", "check_against_measurements": {"summary": "This method failed its check, against internal photoemission from one group on 12 channels and photoemission from seven groups on silicon. Between channels, a change in the insulator's conduction edge over the channel's valence edge was 0.68 eV off (root mean square), where 0.5 was allowed and predicting no change gives 0.70. A change of insulator was 0.69 eV off for electrons, against 0.64, and 0.87 for holes, against 0.92. Without silica, both were about twice as far off as predicting no change. Against internal photoemission, the conduction edges of insulators other than silica lay 0.5 eV too low on silicon, on average, and 0.5 eV too high on germanium. Barriers for holes were 0.7 eV too high on average, and Al₂O₃'s and HfO₂'s on silicon 0.9 to 2.3 eV too high. Nine of the alloy channels weren't compared, SiGe among them. The channel's gap, which the barrier for electrons subtracts, is unchecked, as are the density, the permittivity and the bonds.", "properties": {}}, "caveats": ["The potential feels no long-range field, and it sets where the ions near the interface end up, and so the interface's dipole. Melting eight pairs again in r²SCAN moved their mean barriers by up to 0.7 eV, and the standard errors leave that out.", "A stack has a gap if r²SCAN gives it over 0.3 eV at its one k-point. The others are averaged in, and the mean is unsound if they are the majority.", "By our own rule, a cell is partly crystallised if its cations' strongest Bragg peak is over half a perfect crystal's. Glassy ones have 0.15 to 0.4 of it, and some lie between.", "The hybrid's gaps of these glasses can miss those of real films by about 2 eV either way. Silica's is 9.9 eV against a measured 8.9 (Afanas'ev and Stesmans, 2000)."], "this_stack": {"electron_barrier_ev": 0.921, "hole_barrier_ev": 1.455, "r2scan_gap_at_one_k_point_ev": 0.061}, "mean_of_all_stacks": {"electron_barrier_ev": 0.918, "hole_barrier_ev": 1.457, "percent_with_a_gap": 90.0}, "partly_crystallised": false, "strongest_bragg_peak_of_the_cations": 0.243, "mean_atom_of_the_channel_faces": {"bonds_to_insulator_anions": 1.75, "bonds_to_insulator_cations": 0.5, "bonds_along_the_face": 0.125, "share_with_under_four_bonds": 0.062}, "largest_force_left_ev_angstrom": 0.055, "quench_ps": 13.8, "structure_from_learned_potential": {"lattice_angstrom": [[11.771, 0.0, 0.0], [0.0, 11.771, 0.0], [0.0, 0.0, 33.989]], "sites_fractional": [["Al", 0.9835, 0.0285, 0.4255], ["In", 0.2248, 0.1965, 0.4259], ["Al", 0.0038, 0.4664, 0.4309], ["In", 0.2828, 0.7981, 0.4353], ["Al", 0.5175, 0.9835, 0.4349], ["In", 0.8099, 0.3306, 0.4398], ["Al", 0.5172, 0.4886, 0.4378], ["In", 0.8051, 0.7892, 0.4354], ["As", 0.1265, 0.3634, 0.3856], ["As", 0.4028, 0.1186, 0.389], ["As", 0.1155, 0.8833, 0.3905], ["As", 0.3912, 0.629, 0.3965], ["As", 0.6319, 0.383, 0.3893], ["As", 0.8664, 0.1527, 0.3861], ["As", 0.6273, 0.8602, 0.3893], ["As", 0.9049, 0.6282, 0.3937], ["Al", 0.9996, 0.2506, 0.3445], ["In", 0.2558, 0.0036, 0.3463], ["Al", 0.0086, 0.7532, 0.347], ["In", 0.2572, 0.5071, 0.3484], ["Al", 0.508, 0.2564, 0.3478], ["In", 0.7475, 0.0033, 0.3476], ["Al", 0.5035, 0.7472, 0.3477], ["In", 0.7598, 0.512, 0.3472], ["As", 0.1142, 0.125, 0.303], ["As", 0.3858, 0.375, 0.303], ["As", 0.1142, 0.625, 0.303], ["As", 0.3858, 0.875, 0.303], ["As", 0.6142, 0.125, 0.303], ["As", 0.8858, 0.375, 0.303], ["As", 0.6142, 0.625, 0.303], ["As", 0.8858, 0.875, 0.303], ["Al", 0.0, 0.0, 0.2597], ["In", 0.25, 0.25, 0.2597], ["Al", 0.0, 0.5, 0.2597], ["In", 0.25, 0.75, 0.2597], ["Al", 0.5, 0.0, 0.2597], ["In", 0.75, 0.25, 0.2597], ["Al", 0.5, 0.5, 0.2597], ["In", 0.75, 0.75, 0.2597], ["As", 0.1142, 0.375, 0.2164], ["As", 0.3858, 0.125, 0.2164], ["As", 0.1142, 0.875, 0.2164], ["As", 0.3858, 0.625, 0.2164], ["As", 0.6142, 0.375, 0.2164], ["As", 0.8858, 0.125, 0.2164], ["As", 0.6142, 0.875, 0.2164], ["As", 0.8858, 0.625, 0.2164], ["Al", 0.0, 0.25, 0.1732], ["In", 0.25, 0.0, 0.1732], ["Al", 0.0, 0.75, 0.1732], ["In", 0.25, 0.5, 0.1732], ["Al", 0.5, 0.25, 0.1732], ["In", 0.75, 0.0, 0.1732], ["Al", 0.5, 0.75, 0.1732], ["In", 0.75, 0.5, 0.1732], ["As", 0.1142, 0.125, 0.1299], ["As", 0.3858, 0.375, 0.1299], ["As", 0.1142, 0.625, 0.1299], ["As", 0.3858, 0.875, 0.1299], ["As", 0.6142, 0.125, 0.1299], ["As", 0.8858, 0.375, 0.1299], ["As", 0.6142, 0.625, 0.1299], ["As", 0.8858, 0.875, 0.1299], ["Al", 0.9995, 0.0018, 0.0848], ["In", 0.2497, 0.2487, 0.0842], ["Al", 0.9987, 0.5044, 0.0835], ["In", 0.2579, 0.7429, 0.0842], ["Al", 0.4904, 0.0109, 0.0869], ["In", 0.7392, 0.2601, 0.087], ["Al", 0.502, 0.5026, 0.0836], ["In", 0.7588, 0.7444, 0.0856], ["As", 0.126, 0.3849, 0.0404], ["As", 0.3771, 0.1222, 0.0366], ["As", 0.1185, 0.8693, 0.0431], ["As", 0.4078, 0.6353, 0.0362], ["As", 0.6098, 0.3785, 0.0373], ["As", 0.8833, 0.1443, 0.0455], ["As", 0.6346, 0.9054, 0.0524], ["As", 0.8831, 0.6247, 0.0362], ["Al", 0.9857, 0.2765, 0.0003], ["In", 0.2587, 0.9594, 0.9928], ["Al", 0.0193, 0.7498, 0.993], ["In", 0.2822, 0.4879, 0.9935], ["Al", 0.4807, 0.2656, 0.9913], ["In", 0.7223, 0.0553, 0.002], ["Al", 0.538, 0.8013, 0.0034], ["In", 0.7537, 0.4886, 0.9885], ["Al", 0.9556, 0.2476, 0.6324], ["Al", 0.7994, 0.8319, 0.5336], ["N", 0.4374, 0.0043, 0.8183], ["Al", 0.9954, 0.9279, 0.7845], ["N", 0.0042, 0.048, 0.8905], ["Al", 0.1586, 0.0726, 0.7862], ["Al", 0.2885, 0.2237, 0.7226], ["N", 0.4744, 0.3807, 0.8837], ["N", 0.5061, 0.8434, 0.617], ["N", 0.1413, 0.9264, 0.8062], ["Al", 0.6519, 0.3955, 0.7743], ["N", 0.3902, 0.256, 0.8138], ["N", 0.6876, 0.8978, 0.7309], ["N", 0.9177, 0.1155, 0.5977], ["N", 0.5281, 0.5888, 0.629], ["Al", 0.5934, 0.444, 0.6119], ["N", 0.5327, 0.7391, 0.8912], ["Al", 0.1622, 0.568, 0.7997], ["Al", 0.5166, 0.5475, 0.7202], ["Si", 0.0042, 0.7894, 0.578], ["Al", 0.5909, 0.4224, 0.5055], ["N", 0.1123, 0.6326, 0.9687], ["N", 0.9213, 0.4028, 0.9693], ["Al", 0.5232, 0.2647, 0.8453], ["Al", 0.929, 0.7125, 0.7967], ["Al", 0.9264, 0.3013, 0.9272], ["Al", 0.1137, 0.3202, 0.7805], ["N", 0.3046, 0.8276, 0.7516], ["N", 0.0417, 0.2857, 0.8915], ["Al", 0.1905, 0.5373, 0.5047], ["Al", 0.5886, 0.2137, 0.4784], ["Al", 0.4308, 0.2635, 0.6385], ["N", 0.6521, 0.8772, 0.8335], ["N", 0.8016, 0.2246, 0.9089], ["Al", 0.209, 0.3294, 0.6429], ["N", 0.9748, 0.4155, 0.6254], ["Al", 0.0145, 0.5186, 0.954], ["Al", 0.7416, 0.9853, 0.4801], ["Al", 0.8918, 0.0935, 0.9274], ["N", 0.2984, 0.1695, 0.8969], ["Al", 0.3742, 0.5445, 0.6417], ["Al", 0.1616, 0.798, 0.7707], ["Al", 0.2925, 0.7098, 0.7128], ["N", 0.8706, 0.4629, 0.5478], ["N", 0.6146, 0.1518, 0.8697], ["Al", 0.1859, 0.8733, 0.6395], ["N", 0.2841, 0.0929, 0.7518], ["N", 0.9034, 0.011, 0.6842], ["N", 0.7133, 0.7281, 0.5647], ["Al", 0.6737, 0.2546, 0.6812], ["N", 0.4353, 0.8938, 0.9762], ["Al", 0.3786, 0.308, 0.5001], ["N", 0.8812, 0.4748, 0.6979], ["N", 0.71, 0.1935, 0.5746], ["N", 0.2486, 0.378, 0.8796], ["Al", 0.7321, 0.9315, 0.7847], ["Si", 0.5711, 0.7531, 0.8414], ["Al", 0.3741, 0.7366, 0.8742], ["N", 0.1552, 0.6268, 0.7362], ["N", 0.6626, 0.5355, 0.9377], ["N", 0.274, 0.6885, 0.5051], ["Si", 0.6568, 0.1872, 0.7655], ["N", 0.4814, 0.1858, 0.5191], ["Al", 0.9371, 0.6717, 0.886], ["Al", 0.6371, 0.0972, 0.6253], ["Al", 0.3132, 0.9986, 0.8961], ["N", 0.1667, 0.9838, 0.683], ["N", 0.2988, 0.7791, 0.6625], ["N", 0.3321, 0.4562, 0.5192], ["Al", 0.4771, 0.0391, 0.9582], ["Al", 0.2333, 0.4905, 0.7163], ["N", 0.2599, 0.9964, 0.6121], ["Al", 0.6791, 0.8308, 0.611], ["Al", 0.6199, 0.7101, 0.5144], ["Al", 0.7997, 0.5931, 0.5769], ["Al", 0.0316, 0.9822, 0.7109], ["N", 0.1513, 0.8083, 0.5816], ["N", 0.7373, 0.5128, 0.6197], ["Al", 0.0013, 0.5096, 0.5844], ["N", 0.2918, 0.6219, 0.8942], ["Al", 0.4058, 0.0056, 0.5922], ["Al", 0.4168, 0.1186, 0.7847], ["N", 0.7356, 0.9788, 0.6067], ["N", 0.0712, 0.4841, 0.4774], ["N", 0.5697, 0.3299, 0.6495], ["N", 0.4751, 0.9846, 0.9063], ["N", 0.8696, 0.8646, 0.8059], ["Al", 0.8031, 0.5526, 0.7356], ["N", 0.0298, 0.5431, 0.9], ["N", 0.95, 0.8562, 0.9614], ["Al", 0.7504, 0.2595, 0.8547], ["Al", 0.7544, 0.3368, 0.5477], ["Al", 0.7423, 0.7609, 0.7124], ["N", 0.4805, 0.7286, 0.5376], ["N", 0.08, 0.1193, 0.45], ["Al", 0.3398, 0.4956, 0.8681], ["Si", 0.419, 0.8557, 0.6574], ["N", 0.4942, 0.3521, 0.4658], ["N", 0.9684, 0.3023, 0.7549], ["N", 0.6436, 0.7939, 0.9613], ["N", 0.0938, 0.7063, 0.8097], ["Al", 0.8332, 0.4247, 0.648], ["N", 0.7857, 0.4792, 0.7849], ["Al", 0.6645, 0.6825, 0.9232], ["N", 0.3722, 0.5694, 0.6997], ["Si", 0.7464, 0.5442, 0.8312], ["N", 0.9662, 0.8586, 0.6215], ["Al", 0.7912, 0.8067, 0.8505], ["N", 0.3236, 0.5225, 0.8124], ["Al", 0.5567, 0.2245, 0.564], ["N", 0.3676, 0.3428, 0.9613], ["Al", 0.12, 0.1642, 0.4994], ["Al", 0.5202, 0.8496, 0.9298], ["N", 0.8808, 0.686, 0.7431], ["N", 0.6605, 0.6114, 0.7106], ["Al", 0.6724, 0.1396, 0.9207], ["Al", 0.5598, 0.0143, 0.7131], ["N", 0.3324, 0.6169, 0.5922], ["Al", 0.8901, 0.9907, 0.6327], ["N", 0.6576, 0.0947, 0.6789], ["Al", 0.263, 0.2401, 0.8485], ["Al", 0.5459, 0.0123, 0.8568], ["N", 0.064, 0.7767, 0.8916], ["N", 0.3993, 0.9189, 0.4658], ["Al", 0.3715, 0.391, 0.7853], ["N", 0.0173, 0.0626, 0.7593], ["Al", 0.3843, 0.8322, 0.5133], ["N", 0.7643, 0.7491, 0.6535], ["N", 0.1911, 0.9911, 0.9348], ["N", 0.7074, 0.8188, 0.4885], ["Al", 0.8639, 0.327, 0.716], ["N", 0.5617, 0.5712, 0.4864], ["Al", 0.0223, 0.5039, 0.6706], ["Al", 0.0499, 0.9107, 0.9218], ["N", 0.3406, 0.3885, 0.6159], ["Al", 0.669, 0.6145, 0.6546], ["N", 0.7105, 0.3143, 0.4941], ["N", 0.0063, 0.6683, 0.6723], ["N", 0.8003, 0.7563, 0.9022], ["N", 0.1384, 0.1985, 0.8177], ["Al", 0.4723, 0.5907, 0.8042], ["N", 0.0392, 0.2661, 0.5308], ["N", 0.6208, 0.6211, 0.8259], ["N", 0.2747, 0.1933, 0.4886], ["Al", 0.7975, 0.8572, 0.9461], ["N", 0.89, 0.9473, 0.458], ["N", 0.7266, 0.4261, 0.8602], ["Al", 0.4698, 0.6968, 0.5919], ["Al", 0.201, 0.9537, 0.5626], ["Al", 0.9928, 0.4048, 0.5158], ["N", 0.7684, 0.0874, 0.7646], ["N", 0.7613, 0.0122, 0.9405], ["N", 0.8854, 0.2357, 0.8249], ["Si", 0.3474, 0.3112, 0.9125], ["N", 0.9982, 0.1781, 0.9588], ["Al", 0.9652, 0.9616, 0.5111], ["N", 0.5747, 0.1579, 0.9654], ["N", 0.3042, 0.2165, 0.6698], ["Al", 0.2168, 0.6785, 0.5635], ["Al", 0.3592, 0.8748, 0.8097], ["Al", 0.9085, 0.1638, 0.7761], ["N", 0.1122, 0.2105, 0.6223], ["Al", 0.4142, 0.5988, 0.5128], ["N", 0.1647, 0.4496, 0.6721], ["Al", 0.295, 0.9608, 0.7192], ["Al", 0.6182, 0.4449, 0.8985], ["N", 0.3509, 0.9619, 0.5422], ["N", 0.0428, 0.8384, 0.7371], ["N", 0.5097, 0.4702, 0.7668], ["Al", 0.1158, 0.1382, 0.9228], ["N", 0.093, 0.0386, 0.5358], ["N", 0.9398, 0.6574, 0.5954], ["Si", 0.7946, 0.0767, 0.5718], ["Al", 0.0925, 0.4189, 0.8719], ["Al", 0.007, 0.1782, 0.855], ["Si", 0.914, 0.7318, 0.6407], ["N", 0.4337, 0.9548, 0.6909], ["N", 0.5343, 0.1266, 0.7493], ["N", 0.1388, 0.5335, 0.5585], ["N", 0.8287, 0.2729, 0.6643], ["N", 0.6381, 0.2724, 0.8064], ["Al", 0.9147, 0.3829, 0.8007], ["Al", 0.2069, 0.1022, 0.6482], ["Al", 0.0486, 0.1612, 0.5711], ["N", 0.0681, 0.4423, 0.8139], ["N", 0.2904, 0.866, 0.8634], ["N", 0.6251, 0.0709, 0.4596], ["Al", 0.7747, 0.0266, 0.7105], ["Al", 0.2891, 0.4706, 0.573], ["N", 0.4394, 0.7401, 0.8193], ["Si", 0.0173, 0.7027, 0.7207], ["N", 0.8133, 0.0033, 0.5292], ["N", 0.954, 0.818, 0.5332], ["N", 0.7058, 0.2997, 0.7328], ["Al", 0.1435, 0.8232, 0.8483], ["N", 0.4897, 0.1345, 0.6054], ["Al", 0.3753, 0.0737, 0.5037], ["N", 0.8533, 0.6473, 0.8379], ["N", 0.2503, 0.3581, 0.7494], ["N", 0.5959, 0.3886, 0.5596], ["Al", 0.1502, 0.6535, 0.9144]]}, "structure_after_r2scan": {"lattice_angstrom": [[11.771, 0.0, 0.0], [0.0, 11.771, 0.0], [0.0, 0.0, 33.989]], "sites_fractional": [["Al", 0.9765, 0.0139, 0.429], ["In", 0.2179, 0.1889, 0.4288], ["Al", 0.9945, 0.4588, 0.4342], ["In", 0.2828, 0.797, 0.433], ["Al", 0.5115, 0.9738, 0.4378], ["In", 0.7983, 0.319, 0.4427], ["Al", 0.5087, 0.476, 0.4415], ["In", 0.7971, 0.7772, 0.4379], ["As", 0.1223, 0.3594, 0.3884], ["As", 0.398, 0.1136, 0.3912], ["As", 0.1115, 0.878, 0.3911], ["As", 0.3889, 0.6222, 0.3975], ["As", 0.6256, 0.3773, 0.3911], ["As", 0.8635, 0.1468, 0.3884], ["As", 0.6245, 0.856, 0.3909], ["As", 0.9005, 0.6217, 0.3952], ["Al", 0.997, 0.2477, 0.3458], ["In", 0.2521, 0.0012, 0.3467], ["Al", 0.0031, 0.7481, 0.3474], ["In", 0.2521, 0.502, 0.349], ["Al", 0.5031, 0.2516, 0.3485], ["In", 0.7441, 0.9986, 0.3482], ["Al", 0.5015, 0.7439, 0.3483], ["In", 0.7548, 0.5061, 0.3482], ["As", 0.1142, 0.125, 0.303], ["As", 0.3858, 0.375, 0.303], ["As", 0.1142, 0.625, 0.303], ["As", 0.3858, 0.875, 0.303], ["As", 0.6142, 0.125, 0.303], ["As", 0.8858, 0.375, 0.303], ["As", 0.6142, 0.625, 0.303], ["As", 0.8858, 0.875, 0.303], ["Al", 0.0, 0.0, 0.2597], ["In", 0.25, 0.25, 0.2597], ["Al", 0.0, 0.5, 0.2597], ["In", 0.25, 0.75, 0.2597], ["Al", 0.5, 0.0, 0.2597], ["In", 0.75, 0.25, 0.2597], ["Al", 0.5, 0.5, 0.2597], ["In", 0.75, 0.75, 0.2597], ["As", 0.1142, 0.375, 0.2164], ["As", 0.3858, 0.125, 0.2164], ["As", 0.1142, 0.875, 0.2164], ["As", 0.3858, 0.625, 0.2164], ["As", 0.6142, 0.375, 0.2164], ["As", 0.8858, 0.125, 0.2164], ["As", 0.6142, 0.875, 0.2164], ["As", 0.8858, 0.625, 0.2164], ["Al", 0.0, 0.25, 0.1732], ["In", 0.25, 0.0, 0.1732], ["Al", 0.0, 0.75, 0.1732], ["In", 0.25, 0.5, 0.1732], ["Al", 0.5, 0.25, 0.1732], ["In", 0.75, 0.0, 0.1732], ["Al", 0.5, 0.75, 0.1732], ["In", 0.75, 0.5, 0.1732], ["As", 0.1142, 0.125, 0.1299], ["As", 0.3858, 0.375, 0.1299], ["As", 0.1142, 0.625, 0.1299], ["As", 0.3858, 0.875, 0.1299], ["As", 0.6142, 0.125, 0.1299], ["As", 0.8858, 0.375, 0.1299], ["As", 0.6142, 0.625, 0.1299], ["As", 0.8858, 0.875, 0.1299], ["Al", 0.9978, 0.0008, 0.0854], ["In", 0.2484, 0.2492, 0.085], ["Al", 0.9977, 0.5024, 0.0835], ["In", 0.2568, 0.7428, 0.0846], ["Al", 0.4889, 0.0103, 0.0873], ["In", 0.7379, 0.2602, 0.0875], ["Al", 0.5007, 0.5011, 0.0837], ["In", 0.7585, 0.7438, 0.0864], ["As", 0.1212, 0.3795, 0.0407], ["As", 0.3687, 0.1163, 0.0382], ["As", 0.109, 0.8624, 0.0441], ["As", 0.4012, 0.6303, 0.0366], ["As", 0.6018, 0.3702, 0.0379], ["As", 0.8771, 0.1374, 0.0464], ["As", 0.6301, 0.8994, 0.0538], ["As", 0.8752, 0.6178, 0.037], ["Al", 0.9793, 0.2676, 0.0019], ["In", 0.2503, 0.951, 0.9946], ["Al", 0.011, 0.7384, 0.9948], ["In", 0.2728, 0.4849, 0.993], ["Al", 0.4691, 0.2563, 0.9925], ["In", 0.712, 0.0491, 0.004], ["Al", 0.5288, 0.7931, 0.0061], ["In", 0.7448, 0.4781, 0.99], ["Al", 0.9429, 0.2314, 0.6349], ["Al", 0.7887, 0.8146, 0.5363], ["N", 0.4227, 0.9917, 0.8221], ["Al", 0.98, 0.9123, 0.7867], ["N", 0.9931, 0.0371, 0.8932], ["Al", 0.1426, 0.0578, 0.7889], ["Al", 0.2759, 0.2075, 0.7251], ["N", 0.4609, 0.3678, 0.8862], ["N", 0.4894, 0.8333, 0.6191], ["N", 0.1243, 0.9124, 0.8093], ["Al", 0.639, 0.3807, 0.7767], ["N", 0.3764, 0.2422, 0.8167], ["N", 0.6716, 0.8823, 0.734], ["N", 0.9055, 0.0982, 0.6011], ["N", 0.5166, 0.5762, 0.6321], ["Al", 0.5808, 0.4294, 0.615], ["N", 0.5186, 0.7275, 0.8944], ["Al", 0.1476, 0.5541, 0.8003], ["Al", 0.5043, 0.528, 0.7214], ["Si", 0.9922, 0.7717, 0.5814], ["Al", 0.58, 0.4086, 0.509], ["N", 0.1031, 0.622, 0.9711], ["N", 0.9128, 0.392, 0.972], ["Al", 0.5096, 0.2516, 0.8476], ["Al", 0.9158, 0.6974, 0.7994], ["Al", 0.9154, 0.2911, 0.9291], ["Al", 0.1006, 0.3045, 0.7826], ["N", 0.2909, 0.8126, 0.7554], ["N", 0.0297, 0.2741, 0.8936], ["Al", 0.1767, 0.5228, 0.5087], ["Al", 0.5785, 0.2008, 0.481], ["Al", 0.418, 0.249, 0.641], ["N", 0.6384, 0.8629, 0.8366], ["N", 0.7903, 0.2143, 0.9119], ["Al", 0.1957, 0.3133, 0.6456], ["N", 0.9614, 0.3977, 0.6281], ["Al", 0.0044, 0.5082, 0.9564], ["Al", 0.7337, 0.9709, 0.4831], ["Al", 0.8814, 0.0839, 0.9296], ["N", 0.2827, 0.158, 0.8999], ["Al", 0.3637, 0.5305, 0.644], ["Al", 0.1475, 0.7851, 0.774], ["Al", 0.2796, 0.6939, 0.7161], ["N", 0.8574, 0.4451, 0.5515], ["N", 0.6021, 0.1403, 0.8727], ["Al", 0.1714, 0.856, 0.6421], ["N", 0.2688, 0.0777, 0.7549], ["N", 0.8868, 0.9916, 0.6875], ["N", 0.7019, 0.7128, 0.5679], ["Al", 0.6598, 0.2399, 0.6838], ["N", 0.4252, 0.8848, 0.9796], ["Al", 0.3681, 0.2944, 0.5028], ["N", 0.8673, 0.4585, 0.7007], ["N", 0.698, 0.177, 0.5779], ["N", 0.2349, 0.3662, 0.8818], ["Al", 0.7175, 0.916, 0.7871], ["Si", 0.5573, 0.7386, 0.8444], ["Al", 0.3608, 0.7231, 0.8767], ["N", 0.1414, 0.6092, 0.74], ["N", 0.6472, 0.5243, 0.9403], ["N", 0.2617, 0.6741, 0.5107], ["Si", 0.6419, 0.1729, 0.7679], ["N", 0.4706, 0.1702, 0.5215], ["Al", 0.9246, 0.6589, 0.8883], ["Al", 0.6244, 0.0803, 0.6277], ["Al", 0.301, 0.9852, 0.8979], ["N", 0.152, 0.9686, 0.6858], ["N", 0.2833, 0.7649, 0.6667], ["N", 0.3203, 0.4419, 0.5227], ["Al", 0.4667, 0.0289, 0.9605], ["Al", 0.2201, 0.4734, 0.7186], ["N", 0.253, 0.977, 0.6161], ["Al", 0.6665, 0.8146, 0.6131], ["Al", 0.608, 0.6954, 0.5166], ["Al", 0.7871, 0.5759, 0.5796], ["Al", 0.0167, 0.966, 0.7133], ["N", 0.1389, 0.793, 0.5864], ["N", 0.7249, 0.4972, 0.6231], ["Al", 0.9888, 0.4915, 0.5866], ["N", 0.2803, 0.6079, 0.8975], ["Al", 0.3976, 0.987, 0.5944], ["Al", 0.4013, 0.1044, 0.7876], ["N", 0.7226, 0.9629, 0.61], ["N", 0.0552, 0.4711, 0.4819], ["N", 0.5534, 0.3203, 0.6546], ["N", 0.4627, 0.9726, 0.9092], ["N", 0.8551, 0.8493, 0.8085], ["Al", 0.7894, 0.5372, 0.7378], ["N", 0.0178, 0.5314, 0.9026], ["N", 0.9391, 0.8449, 0.9639], ["Al", 0.737, 0.2467, 0.857], ["Al", 0.7422, 0.3203, 0.551], ["Al", 0.727, 0.7461, 0.7147], ["N", 0.4695, 0.7151, 0.5403], ["N", 0.0736, 0.1069, 0.4522], ["Al", 0.3254, 0.4835, 0.8696], ["Si", 0.3999, 0.8447, 0.6592], ["N", 0.4849, 0.3397, 0.4691], ["N", 0.9546, 0.2855, 0.7574], ["N", 0.6322, 0.7841, 0.9639], ["N", 0.0803, 0.6915, 0.8129], ["Al", 0.8201, 0.4074, 0.6505], ["N", 0.7724, 0.4647, 0.7876], ["Al", 0.6512, 0.6718, 0.9257], ["N", 0.3581, 0.5529, 0.7024], ["Si", 0.7332, 0.5298, 0.8336], ["N", 0.9518, 0.8411, 0.6247], ["Al", 0.7775, 0.7912, 0.8527], ["N", 0.3104, 0.5094, 0.8142], ["Al", 0.5447, 0.208, 0.5665], ["N", 0.3555, 0.3322, 0.9632], ["Al", 0.11, 0.15, 0.5025], ["Al", 0.5067, 0.8379, 0.9327], ["N", 0.8678, 0.6699, 0.7462], ["N", 0.6471, 0.5961, 0.7135], ["Al", 0.662, 0.1289, 0.9232], ["Al", 0.5427, 0.0024, 0.7153], ["N", 0.3211, 0.6034, 0.5959], ["Al", 0.8757, 0.9733, 0.6358], ["N", 0.642, 0.0805, 0.6816], ["Al", 0.2489, 0.2272, 0.8508], ["Al", 0.5338, 0.0002, 0.8596], ["N", 0.0503, 0.7645, 0.8944], ["N", 0.3923, 0.9094, 0.4688], ["Al", 0.3587, 0.3766, 0.7876], ["N", 0.0016, 0.0471, 0.762], ["Al", 0.37, 0.8156, 0.5155], ["N", 0.7503, 0.7341, 0.6565], ["N", 0.18, 0.979, 0.937], ["N", 0.6983, 0.803, 0.4912], ["Al", 0.8504, 0.311, 0.7183], ["N", 0.5499, 0.5568, 0.4901], ["Al", 0.0076, 0.4868, 0.673], ["Al", 0.0386, 0.9007, 0.9236], ["N", 0.327, 0.375, 0.6194], ["Al", 0.6572, 0.5992, 0.6573], ["N", 0.7001, 0.301, 0.4976], ["N", 0.992, 0.6512, 0.6756], ["N", 0.7885, 0.744, 0.905], ["N", 0.1245, 0.184, 0.8205], ["Al", 0.4593, 0.5772, 0.8058], ["N", 0.0241, 0.2487, 0.5336], ["N", 0.6065, 0.606, 0.8294], ["N", 0.2639, 0.1793, 0.4921], ["Al", 0.7854, 0.8467, 0.9483], ["N", 0.8832, 0.9341, 0.4617], ["N", 0.7138, 0.4128, 0.8631], ["Al", 0.4569, 0.6839, 0.5945], ["Al", 0.1914, 0.9372, 0.5658], ["Al", 0.9742, 0.3856, 0.5173], ["N", 0.7525, 0.0718, 0.7677], ["N", 0.7516, 0.0022, 0.9434], ["N", 0.8711, 0.2217, 0.8274], ["Si", 0.3348, 0.3006, 0.9142], ["N", 0.9901, 0.1677, 0.961], ["Al", 0.955, 0.9444, 0.5148], ["N", 0.5651, 0.147, 0.9683], ["N", 0.292, 0.2001, 0.6725], ["Al", 0.2058, 0.6644, 0.5667], ["Al", 0.3474, 0.8604, 0.8121], ["Al", 0.8927, 0.1483, 0.7785], ["N", 0.0999, 0.1932, 0.6251], ["Al", 0.4009, 0.5845, 0.516], ["N", 0.1472, 0.4283, 0.6763], ["Al", 0.2796, 0.9454, 0.722], ["Al", 0.6038, 0.4346, 0.9006], ["N", 0.3392, 0.946, 0.5448], ["N", 0.0296, 0.8221, 0.74], ["N", 0.4971, 0.4559, 0.7692], ["Al", 0.1073, 0.128, 0.9242], ["N", 0.0827, 0.0224, 0.539], ["N", 0.9269, 0.64, 0.5988], ["Si", 0.7831, 0.0605, 0.5748], ["Al", 0.0794, 0.407, 0.8734], ["Al", 0.9936, 0.1665, 0.8571], ["Si", 0.8998, 0.7145, 0.6436], ["N", 0.4182, 0.939, 0.6942], ["N", 0.518, 0.1137, 0.7522], ["N", 0.1278, 0.5195, 0.5628], ["N", 0.8155, 0.2556, 0.6671], ["N", 0.6243, 0.2581, 0.8089], ["Al", 0.9012, 0.3675, 0.8024], ["Al", 0.1956, 0.0851, 0.6507], ["Al", 0.0355, 0.1435, 0.5738], ["N", 0.054, 0.428, 0.8157], ["N", 0.2767, 0.8512, 0.8658], ["N", 0.6189, 0.0586, 0.4632], ["Al", 0.7579, 0.0105, 0.7131], ["Al", 0.2764, 0.4569, 0.5762], ["N", 0.4263, 0.7254, 0.8224], ["Si", 0.0038, 0.6862, 0.7237], ["N", 0.8028, 0.9853, 0.5329], ["N", 0.9431, 0.8007, 0.5367], ["N", 0.6932, 0.284, 0.7357], ["Al", 0.1294, 0.809, 0.8507], ["N", 0.478, 0.1198, 0.6084], ["Al", 0.3647, 0.0573, 0.5057], ["N", 0.8392, 0.6338, 0.8408], ["N", 0.2378, 0.3417, 0.7522], ["N", 0.5841, 0.3722, 0.5632], ["Al", 0.138, 0.642, 0.9162]]}, "definitions": "The barrier for holes is the channel's valence edge less the insulator's, and that for electrons is the insulator's conduction edge less the channel's. By our own rule, the glass's valence edge passes over one filled level for every 20 anions, which in oxides usually puts it 0.2 to 0.7 eV under the highest, and with nitrogen can put it further. Its conduction edge passes over up to as many empty levels that are spread over fewer than ten atoms.", "run_times": ["r²SCAN and HSE06 on the channel's crystal in our DFT code (8 atoms): 322 s on 16 vCPUs (Intel Xeon).", "melt, quench and vibrations of the glass with PET-MAD, 6 runs (132 atoms): 1,127 to 1,235 s each on 4 vCPUs (Intel Xeon).", "r²SCAN relaxation of the glass in our DFT code, 6 runs (132 atoms): 92 to 486 s each on 16 vCPUs (AMD EPYC, Intel Xeon).", "levels of the glass in our DFT code, once with HSE06 and twice with dielectric-dependent PBE0, 6 runs (132 atoms): 131 to 229 s each on 16 vCPUs (AMD EPYC, Intel Xeon).", "melt and quench of the insulator on the channel with PET-MAD, 10 runs (289 atoms): 1,170 to 1,772 s each on 16 vCPUs (AMD EPYC, Intel Xeon).", "r²SCAN relaxation of the stack in our DFT code, 10 runs (289 atoms): 226 to 484 s each on 16 vCPUs (Intel Xeon)."]}